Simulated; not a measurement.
{"formula": "ZrMn6Fe6", "space_group": "Cm", "property": "relaxed structure and formation energy", "method": {"name": "r²SCAN", "program": "dft", "known_error": "On magnetic metals in our tests, it missed measured formation enthalpies by 0.08 eV per atom and volumes by 2% on average. Its competing phases and elements may have used any of our builds. Put on one zero, their energies agreed within 0.13 meV per atom in nine of ten, but about one magnetic run in fifty ended in another state."}, "notes": ["A learned potential took the relaxation's first steps, and DFT finished it. No distortion of lower symmetry was looked for, except any that an order of spins or orbitals brings, so the crystal may be unstable against one.", "The hull is built from a list of measured and predicted phases of these elements, in the same method. Most of those were relaxed by a learned potential and then loosely by DFT, which in a few left the potential's cell as it was.", "In our tests the cohesive energies of 22 transition metals missed by 0.4 eV per atom on average, and a compound carries its elements' errors in proportion.", "The states at the Fermi level are averaged over about 0.1 eV.", "A label such as Mn1 counts that element's sites, in the structure's order.", "The formation energy is relative to ω-Zr (lower in r²SCAN than its usual form), antiferromagnetic δ-Mn (lower in r²SCAN than its usual form) and ferromagnetic bcc Fe.", "Our list of phases has no other structure of this formula, so none was compared.", "r²SCAN puts the magnetic metals Cr, Fe and Co too low in energy beside many of their compounds, so one that has been made can seem unstable, most of all where that element is among its competing phases. In our tests, the formation energies of CoSb, Co₂P, Zr₂Co, HfCo₂, FeGe, FeSi and Cr₃Si lay about 0.1 to 0.2 eV per atom above measured ones, but those of Pt's alloys with Cr or Fe (CrPt₃, FePt, FePt₃ and Fe₃Pt) lay about as far below.", "r²SCAN can give a metal moments that are too large, or that the real one lacks, and can choose the wrong order.", "r²SCAN's large moments on Mn made several metals' volumes over 5% too large in our tests."], "values": {"formation_energy_eV_per_atom": 0.017, "energy_above_hull_meV_per_atom": 71, "cohesive_energy_eV_per_atom": 4.06, "band_gap_eV": 0.0, "states_at_fermi_level_per_eV_per_atom": 0.52, "unenhanced_sommerfeld_coefficient_mJ_per_K2_per_mol_of_atoms": 1.23, "density_g_per_cm3": 7.07, "volume_Å3_per_atom": 13.66, "magnetic_order": "ferrimagnetic", "kind_of_order_is_decided_in_this_method": true, "net_moment_μB_per_formula_unit": 19.48, "dimensions_of_bonding": 3, "is_polar": true, "nearest_neighbours_Å": {"Fe–Fe": 2.35, "Mn–Mn": 2.45, "Mn–Fe": 2.48, "Zr–Mn": 2.91}, "neighbours": {"Zr": "8 Mn at 2.91 to 3.19 Å and 12 Fe at 2.98 to 3.46 Å", "Mn1, Mn2 and Mn6": "7 Mn at 2.45 to 3.02 Å, 6 Fe at 2.60 to 2.82 Å and 1 Zr at 2.97 to 3.11 Å", "Mn3": "7 Mn (1 at 2.47 and 6 at 2.79 to 3.02 Å), 6 Fe (2 at 2.60, 2 at 2.64 and 2 at 2.68 Å) and 1 Zr at 3.19 Å", "Mn4 and Mn5": "6 Fe at 2.48 to 2.61 Å, 4 Mn at 2.69 to 2.84 Å and 2 Zr at 2.91 to 3.05 Å [distorted icosahedron]", "Fe1 and Fe2": "4 Fe at 2.44 to 2.48 Å, 6 Mn at 2.54 to 2.82 Å and 2 Zr at 2.98 to 3.11 Å [distorted icosahedron]", "Fe3": "4 Fe at 2.39 to 2.48 Å, 6 Mn at 2.48 to 2.66 Å and 2 Zr at 3.27 and 3.28 Å [icosahedron]", "Fe4": "4 Fe (1 at 2.35, 2 at 2.45 and 1 at 2.48 Å), 6 Mn at 2.50 to 2.67 Å and 2 Zr at 3.09 and 3.46 Å [icosahedron]"}, "lowest_mixture_of_other_formulas": [{"formula": "Mn", "share_of_atoms": 0.436}, {"formula": "Zr3MnFe8", "space_group": "R3m", "share_of_atoms": 0.308, "formation_energy_eV_per_atom": -0.174, "structure_is_from": "Alexandria"}, {"formula": "Fe", "share_of_atoms": 0.256}], "energy_above_that_mixture_meV_per_atom": 71}, "structure": {"cell": {"a": 12.17, "b": 4.795, "c": 8.518, "beta": 134.39}, "sites": [["Zr", "2a", 0, 0, 0], ["Mn", "2a", 0.0159, 0, 0.3801], ["Mn", "2a", 0.0172, 0, 0.6688], ["Mn", "2a", 0.366, 0, 0.3833], ["Mn", "2a", 0.5151, 0, 0.2359], ["Mn", "2a", 0.5159, 0, 0.8232], ["Mn", "2a", 0.6505, 0, 0.6677], ["Fe", "2a", 0.2978, 0, 0.8148], ["Fe", "2a", 0.7273, 0, 0.2433], ["Fe", "4b", 0.2617, 0.2503, 0.0249], ["Fe", "4b", 0.2654, 0.2553, 0.5313]], "relaxed_in": "r²SCAN", "before_relaxation": {"source": "a calculated one from the Alexandria database", "space_group": "Immm", "cell": {"a": 4.64, "b": 8.16, "c": 8.241}, "sites": [["Zr", "2a", 0, 0, 0], ["Mn", "4g", 0, 0.3582, 0], ["Mn", "4h", 0, 0.2861, 0.5], ["Mn", "4i", 0, 0, 0.3629], ["Fe", "4j", 0.5, 0, 0.2293], ["Fe", "8k", 0.25, 0.25, 0.25]]}}, "notes_on_the_results": {"notes": ["The crystal's relaxation began in space group Immm with 13 atoms in the primitive cell, and didn't keep that symmetry."]}, "run_times": {"relaxation_and_ground_state": ["The learned potential PET-OMat, first guess at the structure, which DFT may not use (13 atoms): 9 s on 4 vCPUs (Intel Xeon).", "r²SCAN single point, 2 runs (13 atoms, spin-polarised): 40 s (160 k-points, light settings) and 65 s (75 k-points) on 4 vCPUs (AMD EPYC).", "r²SCAN single point (26 atoms, 80 k-points, spin-polarised, light settings): 3.3 min on 16 vCPUs (Intel Xeon).", "r²SCAN relaxation, 5 runs (13 atoms, spin-polarised): from 13 s (256 k-points, 2 steps) to 78 s (256 k-points, 9 steps) on 16 vCPUs, summing to 4.0 min.", "r²SCAN single point, 26 runs (13 atoms, 160 k-points, spin-polarised, light settings): 20 to 86 s each on 4 vCPUs, summing to 17 min.", "r²SCAN single point, 48 runs (spin-polarised): from 9 s (13 atoms, 160 k-points, light settings) to 53 s (26 atoms, 80 k-points, light settings) on 16 vCPUs, summing to 21 min.", "r²SCAN single point with band energies, 2 runs (13 atoms, 540 k-points, bands at 181 k-points, spin-polarised): 58 to 76 s each on 16 vCPUs (AMD EPYC).", "Together these used 9.4 vCPU-hours."]}}